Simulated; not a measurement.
{"material": "amorphous Al₆₉Hf₃₁ oxynitride with 20% N", "family": "amorphous high-κ oxides", "design": {"base": "Al", "second": "Hf", "second_percent": 31, "third": null, "third_percent": 0, "fourth": null, "fourth_percent": 0, "nitrogen": 20}, "nominal_atomic_percent": {"Al": 27.55, "Hf": 12.38, "N": 12.01, "O": 48.06}, "method": "The learned potential PET-MAD-S 1.6 cooled 6 melts of about 100 atoms (starting temperature 4000 to 4400 K) at 89 to 97 K/ps, with its pressure corrected to DFT's, to 45% of their starting temperature, and then to 300 K in a few ps. r²SCAN+rVV10 then relaxed each glass's atoms and volume at 0 K. Springs kept the hot anions from pairing. So fast a quench leaves more disorder than a real glass has, and the composition may really crystallise or unmix. VASP then calculated the cells in r²SCAN+rVV10 at one k-point, without spin. A cell counts as relaxed if no force is over 0.15 eV/Å. A learned potential proposes how the ions follow a strain or a field, and directions in which it slides are pinned. That can leave one cell's modulus a fifth too high. The moduli are Voigt's averages, an upper bound. Neighbours are counted within 1.32 times the cation's usual distance to its three nearest anions, and their means are over the cations. The mean bond length averages each kind of bond's median. The formation energy is from the elements' crystals and molecules, whose runs had their own cutoff and k-meshes, with no correction. The electrons' responses are plain r²SCAN's. The spectrum is of independent electrons on a finer mesh, with the empty bands raised by HSE06's shift. Tauc's line is fitted where α is 30,000 to 200,000 per cm, and no gap is given where it ends well below the cells' lowest transitions. The index is at 633 nm, from ε∞ in a finite field, with that spectrum's dispersion.", "check_against_measurements": {"summary": "Against measurements on dense films and bulk glasses of oxides and oxynitrides, this method's mean error, and its root-mean-square error in a change, were: density 1% low and 5% (45 cases); Young's modulus 18% low and 21% (29 cases); index 1% high and 3% (34 cases); dielectric constant κ 3% low and 37% (76 cases); Tauc gap 13% low and 23% (31 cases, and 1 with no value). Over amorphous materials of all sorts, they were 1% high and 2% for 50 bond lengths, and 1% high and 13% for 53 coordination numbers. No formation energy or thermal conductivity was compared.", "properties": {"density": {"bar": "met", "least_change_taken_as_resolved": "12%"}, "Young's modulus": {"bar": "missed, with an error in a change of 21% (23% among films), against a bar of 11% and 64% for predicting no change", "least_change_taken_as_resolved": "26%"}, "refractive index": {"bar": "missed, with an error in a change of 4.1% among films, against a bar of 3.5% and 19% for predicting no change", "least_change_taken_as_resolved": "7%"}, "dielectric constant κ": {"bar": "missed, with an error in a change of 37% (45% among films), against a bar of 15% and 90% for predicting no change", "least_change_taken_as_resolved": "57%"}, "Tauc gap": {"bar": "missed, with an error in a change of 23%, against a bar of 9% and 39% for predicting no change", "least_change_taken_as_resolved": "26%"}, "mean bond length": {"bar": "missed, with an error in a change of 2.7% among films, against a bar of 2% and 22% for predicting no change", "least_change_taken_as_resolved": "4%"}, "mean coordination number": {"bar": "missed, with an error in a change of 13% (15% among films), against a bar of 10% and 69% for predicting no change", "least_change_taken_as_resolved": "17%"}}}, "density_g_per_cm3": {"mean": 5.658, "standard_error": 0.075, "cells": 6}, "youngs_modulus_gpa": {"mean": 158.597, "standard_error": 7.965, "cells": 6}, "refractive_index": {"mean": 1.955, "standard_error": 0.004, "cells": 4}, "static_dielectric_constant": {"mean": 13.466, "standard_error": 0.213, "cells": 4}, "tauc_gap_ev": {"mean": 4.457, "standard_error": 0.163, "cells": 4}, "mean_coordination": {"mean": 5.004, "standard_error": 0.044, "cells": 6}, "mean_bond_length_angstrom": {"mean": 1.944, "standard_error": 0.004, "cells": 6}, "formation_energy_ev_per_atom": {"mean": -2.951, "standard_error": 0.01, "cells": 6}, "reuss_lower_bound_on_youngs_modulus_gpa": 143.015, "neighbours": {"Al": {"N": {"number": 1.054, "median_distance_angstrom": 1.892}, "O": {"number": 3.416, "median_distance_angstrom": 1.813}}, "Hf": {"N": {"number": 1.486, "median_distance_angstrom": 2.152}, "O": {"number": 4.716, "median_distance_angstrom": 2.119}}, "N": {"Al": {"number": 2.431, "median_distance_angstrom": 1.892}, "Hf": {"number": 1.528, "median_distance_angstrom": 2.152}}, "O": {"Al": {"number": 1.962, "median_distance_angstrom": 1.813}, "Hf": {"number": 1.208, "median_distance_angstrom": 2.119}}}, "spectrum": {"note": "Near and below the gap it includes the defect states that so fast a quench leaves.", "photon_energy_ev": [3.5, 4.0, 4.5, 5.0, 5.5, 6.0, 6.5, 7.0, 7.5], "epsilon_2": [0.0, 0.001, 0.028, 0.246, 0.546, 1.2, 1.942, 2.485, 2.974]}, "notes_on_the_results": {"remarks": ["HSE06's highest filled and lowest empty levels at Γ, which may be a defect's, lie 4.39, 4.61, 3.77, 4.57 eV apart in the cells. It puts the six levels on each side of the gap 0.97 eV further apart, on average, than r²SCAN does.", "Tauc's line is fitted to the cells' mean r²SCAN spectrum of independent electrons, raised by that much, where α is 30,000 to 200,000 cm⁻¹. α first reaches 10,000 cm⁻¹ at 4.70 eV and 100,000 cm⁻¹ at 5.75 eV.", "The cells' own indices are 1.951, 1.948, 1.958, 1.964, and those cells' mean density is 5.749 g/cm³."]}, "run_times": ["melt and quench on the learned potential PET-MAD-S 1.6 (with VASP's single points, to correct its pressure), 6 runs (98 to 103 atoms): 4,759 to 5,747 s each on 4 vCPUs (AMD EPYC).", "r²SCAN+rVV10 relaxation in VASP, 6 runs (98 to 103 atoms): 268 to 468 s each on 16 vCPUs (AMD EPYC, Intel Xeon).", "r²SCAN response to a field in VASP, 4 runs (98 to 103 atoms): 546 to 1,296 s each on 16 vCPUs (AMD EPYC, Intel Xeon).", "r²SCAN+rVV10 force constants in VASP, 4 runs (98 to 103 atoms): 387 to 667 s each on 16 vCPUs (AMD EPYC, Intel Xeon).", "r²SCAN+rVV10 elastic constants in VASP, 6 runs (98 to 103 atoms): 617 to 2,354 s each on 16 vCPUs (AMD EPYC, Intel Xeon).", "HSE06 levels in VASP, 4 runs (98 to 103 atoms): 133 to 279 s each on 16 vCPUs (AMD EPYC, Intel Xeon).", "r²SCAN optical spectrum in VASP, 4 runs (98 to 103 atoms): 444 to 706 s each on 16 vCPUs (AMD EPYC, Intel Xeon)."]}